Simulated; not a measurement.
{"material": "amorphous Si₀.₆Zr₀.₄O₁.₄₅N₀.₃₆ on GaN", "family": "amorphous insulators on GaN and silicon carbide", "design": {"channel": "GaN", "host": "Si", "guest": "Zr", "share": 0.4, "nitrogen": 0.2}, "what": "one periodic stack of amorphous Si₀.₆Zr₀.₄O₁.₄₅N₀.₃₆ and GaN(0001), with two interfaces", "formula": "Ga120Zr16H18N136O65Si24", "method": "Quenched from the melt with the learned potential PET-MAD, and partly relaxed in r²SCAN with the channel's inner planes held. The barriers use this stack's line-up, HSE06 edges for the channel, and dielectric-dependent PBE0 edges for the vibrating glass. The channel is two mirrored halves, whose backs are capped with hydrogen and face each other across a gap.", "check_against_measurements": {"summary": "Barriers for holes were compared with 18 photoemission values from three groups, mostly of simple oxides on GaN. A change of insulator within one group's values was 0.63 eV off, against 1.03 eV for predicting no change, but among the metal oxides alone it was hardly better than predicting no change. Barriers for electrons failed the same check (1.6 eV off, no better than no change), and oxynitrides, the interface's own dipole and the other properties are unchecked.", "properties": {"barrier for holes": {"bar": "missed, with an error in a change of 0.63 eV, where 0.5 was allowed and predicting no change gives 1.03", "least_change_taken_as_resolved": "0.65 eV"}}, "failed": {"barrier for electrons": "an error in a change of 1.63 eV, against a bar of 0.50 and 1.60 for predicting no change"}}, "known_limit": "Against 12 measured cases on GaN and SiC, ten of this method's conduction edges were within about 0.8 eV, as often high as low. MgO's was about 3 eV too low, and that of an oxide of Al and Ti 1.5 eV too high. So a change in the barrier for electrons between insulators was no better than predicting none.", "caveats": ["By our own rule, a cell is partly crystallised if its cations' strongest Bragg peak is over half a perfect crystal's. Glassy ones have 0.15 to 0.4 of it, and some lie between.", "The hybrid's gaps of these glasses can miss those of real films by about 2 eV either way. Silica's is 9.9 eV against a measured 8.9 (Afanas'ev and Stesmans, 2000), and MgO's barriers on GaN are 2.3 eV for holes and 0.1 for electrons, against a measured 1.2 and 2.8 (Supardan and colleagues, 2019)."], "against_photoemission": "This very pair wasn't compared. In the check's SiO₂ on GaN, the barrier for holes is within 0.1 eV of the median of 2 series of measurements (whose values span 1.2 eV). Nitrogen moves the valence edge, and this design may miss by another amount.", "quench_ps": 13.8, "partly_crystallised": false, "strongest_bragg_peak_of_the_cations": 0.189, "barriers_ev": {"electrons": 2.473, "holes": 0.261}, "r2scan_gap_at_one_k_point_ev": 1.606, "largest_force_left_ev_angstrom": 0.067, "structure_from_learned_potential": {"lattice_angstrom": [[9.567, 5.524, 0.0], [-9.567, 5.524, 0.0], [0.0, 0.0, 46.033]], "sites_fractional": [["Ga", 0.0085, 0.4978, 0.61], ["Ga", 0.169, 0.8362, 0.6105], ["Ga", 0.9985, 0.0007, 0.6098], ["Ga", 0.1695, 0.3325, 0.6082], ["Ga", 0.341, 0.6775, 0.6117], ["Ga", 0.3319, 0.1686, 0.6098], ["Ga", 0.5242, 0.5114, 0.6126], ["Ga", 0.6706, 0.8404, 0.6074], ["Ga", 0.5001, 0.0106, 0.6081], ["Ga", 0.672, 0.3435, 0.607], ["Ga", 0.8163, 0.6591, 0.6117], ["Ga", 0.8326, 0.17, 0.605], ["N", 0.172, 0.6695, 0.5968], ["N", 0.3317, 0.004, 0.5949], ["N", 0.1657, 0.1653, 0.5946], ["N", 0.3437, 0.5061, 0.6001], ["N", 0.5034, 0.8435, 0.5957], ["N", 0.4997, 0.3351, 0.5962], ["N", 0.6674, 0.6777, 0.5927], ["N", 0.8367, 0.0042, 0.5947], ["N", 0.6664, 0.1739, 0.5935], ["N", 0.8441, 0.5057, 0.5961], ["N", 0.9942, 0.8282, 0.5988], ["N", 0.0039, 0.3323, 0.5939], ["Ga", 0.1677, 0.6672, 0.5538], ["Ga", 0.3329, 0.0007, 0.5529], ["Ga", 0.1664, 0.166, 0.5528], ["Ga", 0.3363, 0.5019, 0.5546], ["Ga", 0.5004, 0.8345, 0.5531], ["Ga", 0.4992, 0.3334, 0.5534], ["Ga", 0.6668, 0.6675, 0.552], ["Ga", 0.834, 0.9997, 0.5524], ["Ga", 0.6658, 0.1673, 0.5518], ["Ga", 0.8358, 0.5017, 0.5534], ["Ga", 0.9985, 0.8318, 0.5545], ["Ga", 0.0009, 0.3338, 0.5521], ["N", 0.0, 0.5, 0.5392], ["N", 0.1667, 0.8333, 0.5392], ["N", 0.0, 0.0, 0.5392], ["N", 0.1667, 0.3333, 0.5392], ["N", 0.3333, 0.6667, 0.5392], ["N", 0.3333, 0.1667, 0.5392], ["N", 0.5, 0.5, 0.5392], ["N", 0.6667, 0.8333, 0.5392], ["N", 0.5, 0.0, 0.5392], ["N", 0.6667, 0.3333, 0.5392], ["N", 0.8333, 0.6667, 0.5392], ["N", 0.8333, 0.1667, 0.5392], ["Ga", 0.0, 0.5, 0.4967], ["Ga", 0.1667, 0.8333, 0.4967], ["Ga", 0.0, 0.0, 0.4967], ["Ga", 0.1667, 0.3333, 0.4967], ["Ga", 0.3333, 0.6667, 0.4967], ["Ga", 0.3333, 0.1667, 0.4967], ["Ga", 0.5, 0.5, 0.4967], ["Ga", 0.6667, 0.8333, 0.4967], ["Ga", 0.5, 0.0, 0.4967], ["Ga", 0.6667, 0.3333, 0.4967], ["Ga", 0.8333, 0.6667, 0.4967], ["Ga", 0.8333, 0.1667, 0.4967], ["N", 0.1667, 0.6667, 0.4828], ["N", 0.3333, 1.0, 0.4828], ["N", 0.1667, 0.1667, 0.4828], ["N", 0.3333, 0.5, 0.4828], ["N", 0.5, 0.8333, 0.4828], ["N", 0.5, 0.3333, 0.4828], ["N", 0.6667, 0.6667, 0.4828], ["N", 0.8333, 1.0, 0.4828], ["N", 0.6667, 0.1667, 0.4828], ["N", 0.8333, 0.5, 0.4828], ["N", 0.0, 0.8333, 0.4828], ["N", 1.0, 0.3333, 0.4828], ["Ga", 0.1667, 0.6667, 0.4403], ["Ga", 0.3333, 1.0, 0.4403], ["Ga", 0.1667, 0.1667, 0.4403], ["Ga", 0.3333, 0.5, 0.4403], ["Ga", 0.5, 0.8333, 0.4403], ["Ga", 0.5, 0.3333, 0.4403], ["Ga", 0.6667, 0.6667, 0.4403], ["Ga", 0.8333, 1.0, 0.4403], ["Ga", 0.6667, 0.1667, 0.4403], ["Ga", 0.8333, 0.5, 0.4403], ["Ga", 0.0, 0.8333, 0.4403], ["Ga", 1.0, 0.3333, 0.4403], ["N", 0.0, 0.5, 0.4263], ["N", 0.1667, 0.8333, 0.4263], ["N", 0.0, 0.0, 0.4263], ["N", 0.1667, 0.3333, 0.4263], ["N", 0.3333, 0.6667, 0.4263], ["N", 0.3333, 0.1667, 0.4263], ["N", 0.5, 0.5, 0.4263], ["N", 0.6667, 0.8333, 0.4263], ["N", 0.5, 0.0, 0.4263], ["N", 0.6667, 0.3333, 0.4263], ["N", 0.8333, 0.6667, 0.4263], ["N", 0.8333, 0.1667, 0.4263], ["Ga", 0.0, 0.5, 0.3838], ["Ga", 0.1667, 0.8333, 0.3838], ["Ga", 0.0, 0.0, 0.3838], ["Ga", 0.1667, 0.3333, 0.3838], ["Ga", 0.3333, 0.6667, 0.3838], ["Ga", 0.3333, 0.1667, 0.3838], ["Ga", 0.5, 0.5, 0.3838], ["Ga", 0.6667, 0.8333, 0.3838], ["Ga", 0.5, 0.0, 0.3838], ["Ga", 0.6667, 0.3333, 0.3838], ["Ga", 0.8333, 0.6667, 0.3838], ["Ga", 0.8333, 0.1667, 0.3838], ["N", 0.1667, 0.6667, 0.3699], ["N", 0.3333, 1.0, 0.3699], ["N", 0.1667, 0.1667, 0.3699], ["N", 0.3333, 0.5, 0.3699], ["N", 0.5, 0.8333, 0.3699], ["N", 0.5, 0.3333, 0.3699], ["N", 0.6667, 0.6667, 0.3699], ["N", 0.8333, 1.0, 0.3699], ["N", 0.6667, 0.1667, 0.3699], ["N", 0.8333, 0.5, 0.3699], ["N", 0.0, 0.8333, 0.3699], ["N", 1.0, 0.3333, 0.3699], ["H", 0.3333, 1.0, 0.3478], ["H", 0.1667, 0.1667, 0.3478], ["H", 0.3333, 0.5, 0.3478], ["H", 0.5, 0.8333, 0.3478], ["H", 0.6667, 0.6667, 0.3478], ["H", 0.6667, 0.1667, 0.3478], ["H", 0.8333, 0.5, 0.3478], ["H", 0.0, 0.8333, 0.3478], ["H", 1.0, 0.3333, 0.3478], ["Ga", 0.9943, 0.4947, 0.0031], ["Ga", 0.1592, 0.8271, 0.0002], ["Ga", 0.0011, 0.995, 0.0017], ["Ga", 0.164, 0.3325, 0.0016], ["Ga", 0.3257, 0.6641, 0.002], ["Ga", 0.3293, 0.1702, 0.9996], ["Ga", 0.4994, 0.4968, 0.0034], ["Ga", 0.6679, 0.8306, 0.0004], ["Ga", 0.4974, 0.9985, 0.006], ["Ga", 0.6646, 0.3294, 0.996], ["Ga", 0.8269, 0.6588, 0.9966], ["Ga", 0.8397, 0.1605, 0.9985], ["N", 0.1634, 0.6642, 0.0159], ["N", 0.3291, 0.9989, 0.0127], ["N", 0.1641, 0.1663, 0.0155], ["N", 0.3326, 0.5011, 0.0147], ["N", 0.4971, 0.8303, 0.0133], ["N", 0.5004, 0.3283, 0.0139], ["N", 0.6663, 0.6654, 0.0141], ["N", 0.8335, 0.9956, 0.0145], ["N", 0.6693, 0.1637, 0.0117], ["N", 0.8251, 0.4938, 0.0134], ["N", 0.9923, 0.8223, 0.0139], ["N", 0.9945, 0.3277, 0.0151], ["Ga", 0.1661, 0.6665, 0.0574], ["Ga", 0.331, 1.0, 0.0567], ["Ga", 0.1664, 0.1667, 0.057], ["Ga", 0.333, 0.4997, 0.0571], ["Ga", 0.5001, 0.8317, 0.0571], ["Ga", 0.5007, 0.332, 0.0563], ["Ga", 0.6682, 0.6671, 0.0564], ["Ga", 0.8339, 0.0001, 0.0566], ["Ga", 0.6696, 0.1691, 0.056], ["Ga", 0.8314, 0.4998, 0.0558], ["Ga", 0.9979, 0.8306, 0.0562], ["Ga", 0.9992, 0.3323, 0.0569], ["N", 0.0, 0.5, 0.0703], ["N", 0.1667, 0.8333, 0.0703], ["N", 0.0, 0.0, 0.0703], ["N", 0.1667, 0.3333, 0.0703], ["N", 0.3333, 0.6667, 0.0703], ["N", 0.3333, 0.1667, 0.0703], ["N", 0.5, 0.5, 0.0703], ["N", 0.6667, 0.8333, 0.0703], ["N", 0.5, 0.0, 0.0703], ["N", 0.6667, 0.3333, 0.0703], ["N", 0.8333, 0.6667, 0.0703], ["N", 0.8333, 0.1667, 0.0703], ["Ga", 0.0, 0.5, 0.1128], ["Ga", 0.1667, 0.8333, 0.1128], ["Ga", 0.0, 0.0, 0.1128], ["Ga", 0.1667, 0.3333, 0.1128], ["Ga", 0.3333, 0.6667, 0.1128], ["Ga", 0.3333, 0.1667, 0.1128], ["Ga", 0.5, 0.5, 0.1128], ["Ga", 0.6667, 0.8333, 0.1128], ["Ga", 0.5, 0.0, 0.1128], ["Ga", 0.6667, 0.3333, 0.1128], ["Ga", 0.8333, 0.6667, 0.1128], ["Ga", 0.8333, 0.1667, 0.1128], ["N", 0.1667, 0.6667, 0.1267], ["N", 0.3333, 1.0, 0.1267], ["N", 0.1667, 0.1667, 0.1267], ["N", 0.3333, 0.5, 0.1267], ["N", 0.5, 0.8333, 0.1267], ["N", 0.5, 0.3333, 0.1267], ["N", 0.6667, 0.6667, 0.1267], ["N", 0.8333, 1.0, 0.1267], ["N", 0.6667, 0.1667, 0.1267], ["N", 0.8333, 0.5, 0.1267], ["N", 0.0, 0.8333, 0.1267], ["N", 1.0, 0.3333, 0.1267], ["Ga", 0.1667, 0.6667, 0.1693], ["Ga", 0.3333, 1.0, 0.1693], ["Ga", 0.1667, 0.1667, 0.1693], ["Ga", 0.3333, 0.5, 0.1693], ["Ga", 0.5, 0.8333, 0.1693], ["Ga", 0.5, 0.3333, 0.1693], ["Ga", 0.6667, 0.6667, 0.1693], ["Ga", 0.8333, 1.0, 0.1693], ["Ga", 0.6667, 0.1667, 0.1693], ["Ga", 0.8333, 0.5, 0.1693], ["Ga", 0.0, 0.8333, 0.1693], ["Ga", 1.0, 0.3333, 0.1693], ["N", 0.0, 0.5, 0.1832], ["N", 0.1667, 0.8333, 0.1832], ["N", 0.0, 0.0, 0.1832], ["N", 0.1667, 0.3333, 0.1832], ["N", 0.3333, 0.6667, 0.1832], ["N", 0.3333, 0.1667, 0.1832], ["N", 0.5, 0.5, 0.1832], ["N", 0.6667, 0.8333, 0.1832], ["N", 0.5, 0.0, 0.1832], ["N", 0.6667, 0.3333, 0.1832], ["N", 0.8333, 0.6667, 0.1832], ["N", 0.8333, 0.1667, 0.1832], ["Ga", 0.0, 0.5, 0.2257], ["Ga", 0.1667, 0.8333, 0.2257], ["Ga", 0.0, 0.0, 0.2257], ["Ga", 0.1667, 0.3333, 0.2257], ["Ga", 0.3333, 0.6667, 0.2257], ["Ga", 0.3333, 0.1667, 0.2257], ["Ga", 0.5, 0.5, 0.2257], ["Ga", 0.6667, 0.8333, 0.2257], ["Ga", 0.5, 0.0, 0.2257], ["Ga", 0.6667, 0.3333, 0.2257], ["Ga", 0.8333, 0.6667, 0.2257], ["Ga", 0.8333, 0.1667, 0.2257], ["N", 0.1667, 0.6667, 0.2396], ["N", 0.3333, 1.0, 0.2396], ["N", 0.1667, 0.1667, 0.2396], ["N", 0.3333, 0.5, 0.2396], ["N", 0.5, 0.8333, 0.2396], ["N", 0.5, 0.3333, 0.2396], ["N", 0.6667, 0.6667, 0.2396], ["N", 0.8333, 1.0, 0.2396], ["N", 0.6667, 0.1667, 0.2396], ["N", 0.8333, 0.5, 0.2396], ["N", 0.0, 0.8333, 0.2396], ["N", 1.0, 0.3333, 0.2396], ["H", 0.3333, 1.0, 0.2617], ["H", 0.1667, 0.1667, 0.2617], ["H", 0.3333, 0.5, 0.2617], ["H", 0.5, 0.8333, 0.2617], ["H", 0.6667, 0.6667, 0.2617], ["H", 0.6667, 0.1667, 0.2617], ["H", 0.8333, 0.5, 0.2617], ["H", 0.0, 0.8333, 0.2617], ["H", 1.0, 0.3333, 0.2617], ["Zr", 0.0002, 0.1721, 0.7898], ["Si", 0.4801, 0.4548, 0.8764], ["Si", 0.0599, 0.6064, 0.8464], ["O", 0.3066, 0.1858, 0.9609], ["O", 0.1009, 0.1643, 0.9233], ["Si", 0.6687, 0.1839, 0.6604], ["Zr", 0.5532, 0.2211, 0.8578], ["O", 0.6308, 0.0244, 0.9302], ["Si", 0.2996, 0.335, 0.8206], ["N", 0.8603, 0.2345, 0.8068], ["O", 0.885, 0.5985, 0.6742], ["O", 0.3957, 0.7476, 0.6509], ["O", 0.5749, 0.7982, 0.7584], ["N", 0.5365, 0.2612, 0.7504], ["Zr", 0.2876, 0.8833, 0.8197], ["O", 0.7783, 0.6203, 0.9574], ["O", 0.1433, 0.2855, 0.6488], ["N", 0.6714, 0.5575, 0.6411], ["O", 0.0473, 0.4607, 0.6466], ["O", 0.236, 0.4831, 0.6836], ["O", 0.0352, 0.9827, 0.9637], ["Zr", 0.333, 0.5051, 0.9407], ["O", 0.4726, 0.5084, 0.9093], ["O", 0.2362, 0.4795, 0.9029], ["O", 0.513, 0.0656, 0.6485], ["O", 0.1464, 0.197, 0.8182], ["O", 0.9208, 0.6276, 0.7313], ["O", 0.2937, 0.6549, 0.9596], ["O", 0.6323, 0.059, 0.7701], ["O", 0.5113, 0.6314, 0.6816], ["O", 0.3113, 0.6499, 0.7735], ["Si", 0.0868, 0.3766, 0.6699], ["Zr", 0.3498, 0.8882, 0.679], ["O", 0.223, 0.8631, 0.6485], ["Zr", 0.3876, 0.2418, 0.7152], ["O", 0.6412, 0.1137, 0.8407], ["Zr", 0.1728, 0.9403, 0.8816], ["Si", 0.7775, 0.5205, 0.8166], ["O", 0.2986, 0.1714, 0.6494], ["Si", 0.033, 0.0604, 0.7247], ["O", 0.4514, 0.8783, 0.8148], ["Zr", 0.8518, 0.2573, 0.8542], ["O", 0.1387, 0.7657, 0.8615], ["O", 0.0009, 0.0214, 0.6506], ["O", 0.055, 0.1753, 0.7494], ["Si", 0.8873, 0.3584, 0.78], ["N", 0.1684, 0.133, 0.6998], ["Si", 0.2061, 0.5481, 0.7976], ["N", 0.8272, 0.3019, 0.745], ["N", 0.7442, 0.6542, 0.8128], ["O", 0.675, 0.8448, 0.961], ["Si", 0.4122, 0.2003, 0.7784], ["O", 0.7657, 0.8272, 0.8621], ["O", 0.7812, 0.1495, 0.644], ["Si", 0.8732, 0.9667, 0.879], ["Si", 0.1386, 0.6482, 0.9503], ["Si", 0.674, 0.7132, 0.8377], ["N", 0.8217, 0.4665, 0.7859], ["Si", 0.8856, 0.3087, 0.7107], ["O", 0.0063, 0.5117, 0.9638], ["Si", 0.0298, 0.2433, 0.9404], ["O", 0.0214, 0.9742, 0.8748], ["O", 0.4046, 0.0942, 0.8028], ["N", 0.1707, 0.6465, 0.8191], ["O", 0.3454, 0.0421, 0.8587], ["O", 0.8845, 0.1053, 0.8646], ["Si", 0.7167, 0.4872, 0.6683], ["Si", 0.4173, 0.7559, 0.7499], ["Si", 0.9929, 0.6227, 0.7016], ["O", 0.1602, 0.7942, 0.9614], ["O", 0.2794, 0.4677, 0.8137], ["Zr", 0.794, 0.0316, 0.6805], ["O", 0.1148, 0.6196, 0.9155], ["Zr", 0.7446, 0.2348, 0.9281], ["N", 0.7203, 0.2624, 0.8865], ["O", 0.6474, 0.3788, 0.8311], ["O", 0.6814, 0.8493, 0.6486], ["Zr", 0.7191, 0.7657, 0.7771], ["O", 0.065, 0.4227, 0.7803], ["N", 0.0291, 0.4617, 0.8656], ["O", 0.1689, 0.8492, 0.7838], ["O", 0.6215, 0.7907, 0.8153], ["O", 0.9783, 0.3278, 0.9169], ["N", 0.1621, 0.3562, 0.9615], ["O", 0.8186, 0.9519, 0.9123], ["O", 0.6731, 0.6014, 0.7534], ["Zr", 0.188, 0.8963, 0.7443], ["O", 0.0271, 0.9239, 0.7403], ["Zr", 0.7312, 0.4673, 0.7451], ["O", 0.842, 0.9784, 0.7901], ["Si", 0.3747, 0.5426, 0.7026], ["O", 0.9933, 0.4753, 0.7019], ["N", 0.6537, 0.3191, 0.9543], ["Si", 0.7437, 0.9783, 0.9401], ["O", 0.1522, 0.7617, 0.7034], ["O", 0.2114, 0.9987, 0.9214], ["N", 0.9719, 0.2437, 0.6914], ["O", 0.3979, 0.3247, 0.7951], ["O", 0.9027, 0.5755, 0.8403], ["Si", 0.0911, 0.477, 0.8987], ["Si", 0.5398, 0.781, 0.6692], ["O", 0.633, 0.4162, 0.6983], ["Zr", 0.5842, 0.1045, 0.7333], ["N", 0.5714, 0.9172, 0.6912], ["Si", 0.1651, 0.0828, 0.9432], ["O", 0.8715, 0.9816, 0.7129], ["O", 0.3667, 0.6626, 0.7208], ["O", 0.5646, 0.3782, 0.8882], ["O", 0.3869, 0.4208, 0.7186], ["N", 0.7181, 0.1962, 0.6954], ["O", 0.6983, 0.3386, 0.6492], ["O", 0.3602, 0.3397, 0.854], ["N", 0.8671, 0.1412, 0.9567], ["O", 0.4881, 0.4909, 0.9632], ["Si", 0.1521, 0.1445, 0.6636], ["O", 0.4019, 0.0633, 0.7043], ["Zr", 0.6582, 0.0001, 0.8072], ["Zr", 0.6253, 0.4724, 0.9362], ["O", 0.5512, 0.5915, 0.8566], ["O", 0.2835, 0.1166, 0.7538], ["O", 0.3921, 0.8883, 0.743]]}, "structure_after_r2scan": {"lattice_angstrom": [[9.567, 5.524, 0.0], [-9.567, 5.524, 0.0], [0.0, 0.0, 46.033]], "sites_fractional": [["Ga", 0.0099, 0.4982, 0.6105], ["Ga", 0.171, 0.8367, 0.6113], ["Ga", 0.9977, 0.0019, 0.6097], ["Ga", 0.1708, 0.3341, 0.6095], ["Ga", 0.3406, 0.6776, 0.6112], ["Ga", 0.3307, 0.1672, 0.6107], ["Ga", 0.5267, 0.5123, 0.6127], ["Ga", 0.6704, 0.8398, 0.6066], ["Ga", 0.501, 0.0105, 0.6079], ["Ga", 0.673, 0.3437, 0.607], ["Ga", 0.8195, 0.6609, 0.6112], ["Ga", 0.8327, 0.1697, 0.6049], ["N", 0.1716, 0.6696, 0.5967], ["N", 0.3324, 0.0046, 0.5951], ["N", 0.1662, 0.1671, 0.5951], ["N", 0.3444, 0.5064, 0.6], ["N", 0.5037, 0.8437, 0.5951], ["N", 0.4995, 0.3341, 0.5966], ["N", 0.6687, 0.6773, 0.5923], ["N", 0.8365, 0.0043, 0.5942], ["N", 0.6673, 0.1746, 0.5933], ["N", 0.8456, 0.5057, 0.5959], ["N", 0.9968, 0.8309, 0.5989], ["N", 0.0052, 0.3325, 0.5943], ["Ga", 0.1674, 0.6673, 0.554], ["Ga", 0.3328, 0.0008, 0.5532], ["Ga", 0.1666, 0.1666, 0.5532], ["Ga", 0.3363, 0.5017, 0.5549], ["Ga", 0.5003, 0.8346, 0.553], ["Ga", 0.4989, 0.3331, 0.5537], ["Ga", 0.6667, 0.6673, 0.5518], ["Ga", 0.8341, 0.9998, 0.5523], ["Ga", 0.6658, 0.1674, 0.5518], ["Ga", 0.8361, 0.5016, 0.5535], ["Ga", 0.999, 0.8321, 0.5547], ["Ga", 0.0014, 0.334, 0.5525], ["N", 0.0, 0.5, 0.5392], ["N", 0.1667, 0.8333, 0.5392], ["N", 0.0, 0.0, 0.5392], ["N", 0.1667, 0.3333, 0.5392], ["N", 0.3333, 0.6667, 0.5392], ["N", 0.3333, 0.1667, 0.5392], ["N", 0.5, 0.5, 0.5392], ["N", 0.6667, 0.8333, 0.5392], ["N", 0.5, 0.0, 0.5392], ["N", 0.6667, 0.3333, 0.5392], ["N", 0.8333, 0.6667, 0.5392], ["N", 0.8333, 0.1667, 0.5392], ["Ga", 0.0, 0.5, 0.4967], ["Ga", 0.1667, 0.8333, 0.4967], ["Ga", 0.0, 0.0, 0.4967], ["Ga", 0.1667, 0.3333, 0.4967], ["Ga", 0.3333, 0.6667, 0.4967], ["Ga", 0.3333, 0.1667, 0.4967], ["Ga", 0.5, 0.5, 0.4967], ["Ga", 0.6667, 0.8333, 0.4967], ["Ga", 0.5, 0.0, 0.4967], ["Ga", 0.6667, 0.3333, 0.4967], ["Ga", 0.8333, 0.6667, 0.4967], ["Ga", 0.8333, 0.1667, 0.4967], ["N", 0.1667, 0.6667, 0.4828], ["N", 0.3333, 1.0, 0.4828], ["N", 0.1667, 0.1667, 0.4828], ["N", 0.3333, 0.5, 0.4828], ["N", 0.5, 0.8333, 0.4828], ["N", 0.5, 0.3333, 0.4828], ["N", 0.6667, 0.6667, 0.4828], ["N", 0.8333, 1.0, 0.4828], ["N", 0.6667, 0.1667, 0.4828], ["N", 0.8333, 0.5, 0.4828], ["N", 0.0, 0.8333, 0.4828], ["N", 1.0, 0.3333, 0.4828], ["Ga", 0.1667, 0.6667, 0.4403], ["Ga", 0.3333, 1.0, 0.4403], ["Ga", 0.1667, 0.1667, 0.4403], ["Ga", 0.3333, 0.5, 0.4403], ["Ga", 0.5, 0.8333, 0.4403], ["Ga", 0.5, 0.3333, 0.4403], ["Ga", 0.6667, 0.6667, 0.4403], ["Ga", 0.8333, 1.0, 0.4403], ["Ga", 0.6667, 0.1667, 0.4403], ["Ga", 0.8333, 0.5, 0.4403], ["Ga", 0.0, 0.8333, 0.4403], ["Ga", 1.0, 0.3333, 0.4403], ["N", 0.0, 0.5, 0.4263], ["N", 0.1667, 0.8333, 0.4263], ["N", 0.0, 0.0, 0.4263], ["N", 0.1667, 0.3333, 0.4263], ["N", 0.3333, 0.6667, 0.4263], ["N", 0.3333, 0.1667, 0.4263], ["N", 0.5, 0.5, 0.4263], ["N", 0.6667, 0.8333, 0.4263], ["N", 0.5, 0.0, 0.4263], ["N", 0.6667, 0.3333, 0.4263], ["N", 0.8333, 0.6667, 0.4263], ["N", 0.8333, 0.1667, 0.4263], ["Ga", 0.0, 0.5, 0.3838], ["Ga", 0.1667, 0.8333, 0.3838], ["Ga", 0.0, 0.0, 0.3838], ["Ga", 0.1667, 0.3333, 0.3838], ["Ga", 0.3333, 0.6667, 0.3838], ["Ga", 0.3333, 0.1667, 0.3838], ["Ga", 0.5, 0.5, 0.3838], ["Ga", 0.6667, 0.8333, 0.3838], ["Ga", 0.5, 0.0, 0.3838], ["Ga", 0.6667, 0.3333, 0.3838], ["Ga", 0.8333, 0.6667, 0.3838], ["Ga", 0.8333, 0.1667, 0.3838], ["N", 0.1667, 0.6667, 0.3699], ["N", 0.3333, 1.0, 0.3699], ["N", 0.1667, 0.1667, 0.3699], ["N", 0.3333, 0.5, 0.3699], ["N", 0.5, 0.8333, 0.3699], ["N", 0.5, 0.3333, 0.3699], ["N", 0.6667, 0.6667, 0.3699], ["N", 0.8333, 1.0, 0.3699], ["N", 0.6667, 0.1667, 0.3699], ["N", 0.8333, 0.5, 0.3699], ["N", 0.0, 0.8333, 0.3699], ["N", 1.0, 0.3333, 0.3699], ["H", 0.3333, 1.0, 0.3478], ["H", 0.1667, 0.1667, 0.3478], ["H", 0.3333, 0.5, 0.3478], ["H", 0.5, 0.8333, 0.3478], ["H", 0.6667, 0.6667, 0.3478], ["H", 0.6667, 0.1667, 0.3478], ["H", 0.8333, 0.5, 0.3478], ["H", 0.0, 0.8333, 0.3478], ["H", 1.0, 0.3333, 0.3478], ["Ga", 0.9949, 0.496, 0.0027], ["Ga", 0.1602, 0.8277, 0.0], ["Ga", 0.001, 0.9952, 0.0015], ["Ga", 0.1642, 0.3334, 0.0012], ["Ga", 0.3267, 0.6649, 0.0017], ["Ga", 0.3289, 0.1699, 0.999], ["Ga", 0.5003, 0.4973, 0.0028], ["Ga", 0.669, 0.8322, 0.9999], ["Ga", 0.4979, 0.9993, 0.0053], ["Ga", 0.6649, 0.3302, 0.9953], ["Ga", 0.8271, 0.6593, 0.9963], ["Ga", 0.84, 0.1615, 0.9982], ["N", 0.1645, 0.6648, 0.0159], ["N", 0.3297, 0.9995, 0.0128], ["N", 0.1645, 0.1669, 0.0153], ["N", 0.3338, 0.5018, 0.0146], ["N", 0.498, 0.8312, 0.0133], ["N", 0.5002, 0.3285, 0.0136], ["N", 0.6667, 0.6664, 0.0139], ["N", 0.8339, 0.9964, 0.0145], ["N", 0.6697, 0.1645, 0.0117], ["N", 0.8256, 0.4947, 0.0133], ["N", 0.9932, 0.8227, 0.0138], ["N", 0.995, 0.329, 0.015], ["Ga", 0.1661, 0.6665, 0.0573], ["Ga", 0.3311, 0.0002, 0.0564], ["Ga", 0.1664, 0.1668, 0.0567], ["Ga", 0.3331, 0.4998, 0.0568], ["Ga", 0.5001, 0.8319, 0.0568], ["Ga", 0.5006, 0.3319, 0.0559], ["Ga", 0.6682, 0.6672, 0.0561], ["Ga", 0.834, 0.0002, 0.0564], ["Ga", 0.6696, 0.1692, 0.0557], ["Ga", 0.8313, 0.4999, 0.0555], ["Ga", 0.9979, 0.8306, 0.056], ["Ga", 0.9992, 0.3325, 0.0567], ["N", 0.0, 0.5, 0.0703], ["N", 0.1667, 0.8333, 0.0703], ["N", 0.0, 0.0, 0.0703], ["N", 0.1667, 0.3333, 0.0703], ["N", 0.3333, 0.6667, 0.0703], ["N", 0.3333, 0.1667, 0.0703], ["N", 0.5, 0.5, 0.0703], ["N", 0.6667, 0.8333, 0.0703], ["N", 0.5, 0.0, 0.0703], ["N", 0.6667, 0.3333, 0.0703], ["N", 0.8333, 0.6667, 0.0703], ["N", 0.8333, 0.1667, 0.0703], ["Ga", 0.0, 0.5, 0.1128], ["Ga", 0.1667, 0.8333, 0.1128], ["Ga", 0.0, 0.0, 0.1128], ["Ga", 0.1667, 0.3333, 0.1128], ["Ga", 0.3333, 0.6667, 0.1128], ["Ga", 0.3333, 0.1667, 0.1128], ["Ga", 0.5, 0.5, 0.1128], ["Ga", 0.6667, 0.8333, 0.1128], ["Ga", 0.5, 0.0, 0.1128], ["Ga", 0.6667, 0.3333, 0.1128], ["Ga", 0.8333, 0.6667, 0.1128], ["Ga", 0.8333, 0.1667, 0.1128], ["N", 0.1667, 0.6667, 0.1267], ["N", 0.3333, 1.0, 0.1267], ["N", 0.1667, 0.1667, 0.1267], ["N", 0.3333, 0.5, 0.1267], ["N", 0.5, 0.8333, 0.1267], ["N", 0.5, 0.3333, 0.1267], ["N", 0.6667, 0.6667, 0.1267], ["N", 0.8333, 1.0, 0.1267], ["N", 0.6667, 0.1667, 0.1267], ["N", 0.8333, 0.5, 0.1267], ["N", 0.0, 0.8333, 0.1267], ["N", 1.0, 0.3333, 0.1267], ["Ga", 0.1667, 0.6667, 0.1693], ["Ga", 0.3333, 1.0, 0.1693], ["Ga", 0.1667, 0.1667, 0.1693], ["Ga", 0.3333, 0.5, 0.1693], ["Ga", 0.5, 0.8333, 0.1693], ["Ga", 0.5, 0.3333, 0.1693], ["Ga", 0.6667, 0.6667, 0.1693], ["Ga", 0.8333, 1.0, 0.1693], ["Ga", 0.6667, 0.1667, 0.1693], ["Ga", 0.8333, 0.5, 0.1693], ["Ga", 0.0, 0.8333, 0.1693], ["Ga", 1.0, 0.3333, 0.1693], ["N", 0.0, 0.5, 0.1832], ["N", 0.1667, 0.8333, 0.1832], ["N", 0.0, 0.0, 0.1832], ["N", 0.1667, 0.3333, 0.1832], ["N", 0.3333, 0.6667, 0.1832], ["N", 0.3333, 0.1667, 0.1832], ["N", 0.5, 0.5, 0.1832], ["N", 0.6667, 0.8333, 0.1832], ["N", 0.5, 0.0, 0.1832], ["N", 0.6667, 0.3333, 0.1832], ["N", 0.8333, 0.6667, 0.1832], ["N", 0.8333, 0.1667, 0.1832], ["Ga", 0.0, 0.5, 0.2257], ["Ga", 0.1667, 0.8333, 0.2257], ["Ga", 0.0, 0.0, 0.2257], ["Ga", 0.1667, 0.3333, 0.2257], ["Ga", 0.3333, 0.6667, 0.2257], ["Ga", 0.3333, 0.1667, 0.2257], ["Ga", 0.5, 0.5, 0.2257], ["Ga", 0.6667, 0.8333, 0.2257], ["Ga", 0.5, 0.0, 0.2257], ["Ga", 0.6667, 0.3333, 0.2257], ["Ga", 0.8333, 0.6667, 0.2257], ["Ga", 0.8333, 0.1667, 0.2257], ["N", 0.1667, 0.6667, 0.2396], ["N", 0.3333, 1.0, 0.2396], ["N", 0.1667, 0.1667, 0.2396], ["N", 0.3333, 0.5, 0.2396], ["N", 0.5, 0.8333, 0.2396], ["N", 0.5, 0.3333, 0.2396], ["N", 0.6667, 0.6667, 0.2396], ["N", 0.8333, 1.0, 0.2396], ["N", 0.6667, 0.1667, 0.2396], ["N", 0.8333, 0.5, 0.2396], ["N", 0.0, 0.8333, 0.2396], ["N", 1.0, 0.3333, 0.2396], ["H", 0.3333, 1.0, 0.2617], ["H", 0.1667, 0.1667, 0.2617], ["H", 0.3333, 0.5, 0.2617], ["H", 0.5, 0.8333, 0.2617], ["H", 0.6667, 0.6667, 0.2617], ["H", 0.6667, 0.1667, 0.2617], ["H", 0.8333, 0.5, 0.2617], ["H", 0.0, 0.8333, 0.2617], ["H", 1.0, 0.3333, 0.2617], ["Zr", 0.9888, 0.1789, 0.7884], ["Si", 0.4701, 0.4496, 0.8751], ["Si", 0.0444, 0.5942, 0.8459], ["O", 0.3025, 0.1786, 0.9603], ["O", 0.0993, 0.1654, 0.9237], ["Si", 0.6693, 0.1839, 0.6601], ["Zr", 0.5321, 0.2111, 0.8544], ["O", 0.6301, 0.0249, 0.9294], ["Si", 0.2877, 0.3429, 0.8178], ["N", 0.846, 0.236, 0.8059], ["O", 0.9, 0.609, 0.6716], ["O", 0.3934, 0.7486, 0.6495], ["O", 0.5626, 0.8116, 0.7661], ["N", 0.525, 0.2648, 0.7499], ["Zr", 0.2753, 0.8756, 0.8206], ["O", 0.7769, 0.62, 0.9574], ["O", 0.1546, 0.2942, 0.651], ["N", 0.6775, 0.5594, 0.6404], ["O", 0.056, 0.4649, 0.6468], ["O", 0.229, 0.4932, 0.688], ["O", 0.0295, 0.9801, 0.9636], ["Zr", 0.3361, 0.5063, 0.9403], ["O", 0.4736, 0.508, 0.9086], ["O", 0.2356, 0.4741, 0.9033], ["O", 0.5153, 0.0678, 0.6475], ["O", 0.1312, 0.2091, 0.8176], ["O", 0.9264, 0.6415, 0.7303], ["O", 0.2966, 0.6562, 0.9598], ["O", 0.6045, 0.0647, 0.7722], ["O", 0.5009, 0.6215, 0.677], ["O", 0.2799, 0.6631, 0.7696], ["Si", 0.0895, 0.3803, 0.6714], ["Zr", 0.3549, 0.8915, 0.6797], ["O", 0.2243, 0.8634, 0.6491], ["Zr", 0.3662, 0.2196, 0.7152], ["O", 0.6309, 0.1135, 0.8406], ["Zr", 0.1551, 0.9323, 0.8812], ["Si", 0.7613, 0.5092, 0.8149], ["O", 0.2879, 0.1614, 0.65], ["Si", 0.0194, 0.0533, 0.726], ["O", 0.4399, 0.8714, 0.8167], ["Zr", 0.8426, 0.2651, 0.8529], ["O", 0.0983, 0.7524, 0.8601], ["O", 0.9916, 0.0277, 0.6502], ["O", 0.0523, 0.1787, 0.7486], ["Si", 0.8714, 0.3563, 0.7787], ["N", 0.1516, 0.1127, 0.7004], ["Si", 0.1925, 0.5529, 0.7948], ["N", 0.8138, 0.2893, 0.7443], ["N", 0.7539, 0.6597, 0.8135], ["O", 0.674, 0.8474, 0.9606], ["Si", 0.4009, 0.1933, 0.7781], ["O", 0.7819, 0.8253, 0.8643], ["O", 0.7828, 0.1507, 0.6436], ["Si", 0.8755, 0.9776, 0.8785], ["Si", 0.1431, 0.6513, 0.9501], ["Si", 0.6855, 0.7165, 0.8396], ["N", 0.8068, 0.4656, 0.7832], ["Si", 0.8791, 0.3038, 0.7104], ["O", 0.0093, 0.5168, 0.9637], ["Si", 0.0291, 0.2453, 0.9407], ["O", 0.0322, 0.0046, 0.8739], ["O", 0.3965, 0.0969, 0.8047], ["N", 0.1593, 0.643, 0.8193], ["O", 0.3288, 0.0252, 0.8586], ["O", 0.8652, 0.1035, 0.8632], ["Si", 0.7309, 0.4952, 0.6671], ["Si", 0.4144, 0.7607, 0.7499], ["Si", 0.9944, 0.6242, 0.7007], ["O", 0.1652, 0.7974, 0.9613], ["O", 0.2793, 0.4793, 0.8076], ["Zr", 0.7917, 0.0284, 0.6798], ["O", 0.1212, 0.6219, 0.9153], ["Zr", 0.7405, 0.2347, 0.9262], ["N", 0.7108, 0.2677, 0.8857], ["O", 0.6199, 0.373, 0.828], ["O", 0.6807, 0.8465, 0.6472], ["Zr", 0.7158, 0.7718, 0.779], ["O", 0.0499, 0.4247, 0.7787], ["N", 0.0308, 0.4594, 0.8661], ["O", 0.1559, 0.8424, 0.7849], ["O", 0.6305, 0.7974, 0.8189], ["O", 0.9767, 0.329, 0.9172], ["N", 0.163, 0.3594, 0.9613], ["O", 0.8229, 0.9604, 0.9121], ["O", 0.6664, 0.6148, 0.7523], ["Zr", 0.1551, 0.8688, 0.7452], ["O", 0.0087, 0.9192, 0.7437], ["Zr", 0.7202, 0.4792, 0.7431], ["O", 0.832, 0.9843, 0.7883], ["Si", 0.3796, 0.5388, 0.7016], ["O", 0.9807, 0.4712, 0.7024], ["N", 0.6522, 0.3202, 0.9539], ["Si", 0.7446, 0.9818, 0.9397], ["O", 0.1551, 0.757, 0.703], ["O", 0.1978, 0.9891, 0.9209], ["N", 0.9706, 0.2438, 0.6913], ["O", 0.3767, 0.3161, 0.7927], ["O", 0.877, 0.521, 0.839], ["Si", 0.0926, 0.4759, 0.8989], ["Si", 0.5369, 0.7771, 0.6672], ["O", 0.662, 0.4339, 0.6982], ["Zr", 0.5824, 0.1138, 0.7335], ["N", 0.5692, 0.9108, 0.6894], ["Si", 0.159, 0.0785, 0.9428], ["O", 0.8591, 0.9777, 0.7139], ["O", 0.4061, 0.6573, 0.7245], ["O", 0.5308, 0.3504, 0.8862], ["O", 0.3899, 0.4081, 0.713], ["N", 0.7155, 0.1901, 0.6948], ["O", 0.7037, 0.341, 0.6489], ["O", 0.3463, 0.3558, 0.8514], ["N", 0.8667, 0.1422, 0.9569], ["O", 0.489, 0.488, 0.9627], ["Si", 0.1443, 0.1416, 0.6644], ["O", 0.4186, 0.0787, 0.7006], ["Zr", 0.6436, 0.9967, 0.8068], ["Zr", 0.6268, 0.4729, 0.9352], ["O", 0.5652, 0.5902, 0.8577], ["O", 0.2753, 0.0934, 0.7535], ["O", 0.3884, 0.8866, 0.7374]]}, "definitions": "The barrier for holes is the channel's valence edge less the insulator's, and that for electrons is the insulator's conduction edge less the channel's. By our own rule, the glass's valence edge passes over one filled level for every 20 anions, which in oxides usually puts it 0.2 to 0.7 eV under the highest, and with nitrogen can put it further. Its conduction edge passes over up to as many empty levels that are spread over fewer than ten atoms.", "run_times": ["r²SCAN and HSE06 on the channel's crystal (4 atoms): 11 s on 16 vCPUs (Intel Xeon).", "melt, quench and vibrations of the glass with PET-MAD, 6 runs (113 atoms): 2,945 to 4,755 s each on 4 vCPUs (AMD EPYC).", "r²SCAN relaxation of the glass in the DFT code, 6 runs (113 atoms): 124 to 334 s each on 16 vCPUs (AMD EPYC, Intel Xeon).", "levels of the glass in the DFT code, once with HSE06 and twice with dielectric-dependent PBE0, 6 runs (113 atoms): 223 to 421 s each on 16 vCPUs (AMD EPYC, Intel Xeon).", "melt and quench of the insulator on the channel with PET-MAD, 10 runs (289 atoms): 1,328 to 1,519 s each on 16 vCPUs (AMD EPYC).", "r²SCAN relaxation of the stack in the DFT code, 10 runs (379 atoms): 303 to 977 s each on 16 vCPUs (AMD EPYC, Intel Xeon)."]}